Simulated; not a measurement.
{"formula": "CrMn4Co10Ga5", "space_group": "R-3m", "property": "electric field gradients and quadrupole couplings", "method": {"name": "r²SCAN", "program": "dft", "known_error": "In our tests on 74 crystals, none a known magnet or with a U, 83 quadrupole couplings lay typically 10% from the measured ones, but small ones can be far off, and in four salts with nearly degenerate d orbitals Fe's Mössbauer splittings were mostly 1.6 to 3 times too large."}, "notes": ["The gradients are for atoms at rest. Vzz is the tensor's principal value of largest size. A coupling is the size of eQVzz/h, for the isotope's tabulated quadrupole moment Q (Stone, IAEA, INDC(NDS)-0833, 2021). A site's number counts its element's sites in the structure's order.", "The gradients are those of the magnetic state, whose order, uneven filling of the orbitals or slight distortion can give a site a gradient or an asymmetry that the structure's symmetry forbids. Where it makes a site's atoms differ, the largest is given. An NQR line leaves out the hyperfine field of that order, which would split it.", "The remaining notes are on the crystal's structure and ground state.", "r²SCAN puts the magnetic metals Cr, Fe and Co too low in energy beside many of their compounds, so one that has been made can seem unstable, most of all where that element is among its competing phases.", "r²SCAN can give a metal moments that are too large, or that the real one lacks, and can choose the wrong order."], "caution": "Some of these results are doubtful; see the notes after them.", "structure": {"cell": {"a": 4.022, "c": 49.328}, "sites": [["Cr", "3a", 0, 0, 0], ["Mn", "6c", 0, 0, 0.2013], ["Mn", "6c", 0, 0, 0.3998], ["Co", "6c", 0, 0, 0.0495], ["Co", "6c", 0, 0, 0.1509], ["Co", "6c", 0, 0, 0.2502], ["Co", "6c", 0, 0, 0.3497], ["Co", "6c", 0, 0, 0.4502], ["Ga", "3b", 0, 0, 0.5], ["Ga", "6c", 0, 0, 0.0997], ["Ga", "6c", 0, 0, 0.3002]], "relaxed_in": "r²SCAN", "starting_structure": "a calculated one from the Materials Project"}, "values": {"sites": {"Cr": {"Vzz_1e21_V_per_m2": 0.55, "asymmetry": 0.0, "isotope": "53Cr", "quadrupole_coupling_size_MHz": 2.0, "highest_NQR_line_MHz": 1.0}, "Mn1": {"Vzz_1e21_V_per_m2": 0.57, "asymmetry": 0.0, "isotope": "55Mn", "quadrupole_coupling_size_MHz": 4.57, "highest_NQR_line_MHz": 1.37}, "Mn2": {"Vzz_1e21_V_per_m2": 0.08, "asymmetry": 0.0, "isotope": "55Mn", "quadrupole_coupling_size_MHz": 0.675, "highest_NQR_line_MHz": 0.203}, "Co1": {"Vzz_1e21_V_per_m2": 1.43, "asymmetry": 0.0, "isotope": "59Co", "quadrupole_coupling_size_MHz": 14.6, "highest_NQR_line_MHz": 3.12}, "Co2": {"Vzz_1e21_V_per_m2": 1.84, "asymmetry": 0.0, "isotope": "59Co", "quadrupole_coupling_size_MHz": 18.6, "highest_NQR_line_MHz": 4.0}, "Co3": {"Vzz_1e21_V_per_m2": 0.07, "asymmetry": 0.0, "isotope": "59Co", "quadrupole_coupling_size_MHz": 0.681, "highest_NQR_line_MHz": 0.146}, "Co4": {"Vzz_1e21_V_per_m2": -1.28, "asymmetry": 0.0, "isotope": "59Co", "quadrupole_coupling_size_MHz": 13.0, "highest_NQR_line_MHz": 2.79}, "Co5": {"Vzz_1e21_V_per_m2": 0.43, "asymmetry": 0.0, "isotope": "59Co", "quadrupole_coupling_size_MHz": 4.34, "highest_NQR_line_MHz": 0.93}, "Ga1": {"Vzz_1e21_V_per_m2": 0.01}, "Ga2": {"Vzz_1e21_V_per_m2": 1.33, "asymmetry": 0.0, "Vzz_axis": "along c (towards a neighbouring Co)", "isotope": "69Ga", "quadrupole_coupling_size_MHz": 5.49, "highest_NQR_line_MHz": 2.74}, "Ga3": {"Vzz_1e21_V_per_m2": -0.63, "asymmetry": 0.0, "Vzz_axis": "along c (towards a neighbouring Co)", "isotope": "69Ga", "quadrupole_coupling_size_MHz": 2.61, "highest_NQR_line_MHz": 1.3}}}, "ground_state": {"method": "r²SCAN", "program": "dft", "energy_above_hull_meV_per_atom": 16, "magnetic_order": "antiferromagnetic", "kind_of_order_is_decided_in_this_method": false}, "notes_on_the_results": {"notes": ["At Ga1, a coarser mesh of k-points changes the gradient by 74%.", "By Löwdin's projections, Ga1's p orbital along the axis of Vzz holds 0.97 electrons, and the two across it 0.97 each on average; Ga2's p orbital along the axis of Vzz holds 0.94 electrons, and the two across it 0.96 each on average; Ga3's p orbital along the axis of Vzz holds 0.95 electrons, and the two across it 0.94 each on average. These counts move charge from anions to cations, so they compare only between sites with like neighbours, and to about 0.03 electron. In our tests an imbalance of under 0.2 electron followed the gradient poorly.", "At Cr, Mn1, Mn2, Co1, Co2, Co3, Co4 and Co5, a coarser mesh of k-points may change the gradient by up to a quarter, or by 0.04 × 10²¹ V/m² where it is small.", "At Ga1 the asymmetry comes out as 0.00, with Vzz along c (towards a neighbouring Co), and 69Ga's coupling and highest NQR line as 0.056 and 0.028 MHz. Only Vzz is given as a value, and it shows only that the gradient is near zero, since in a metal so small a one may be mostly the k-mesh's noise.", "The remaining notes are on the crystal's structure and ground state.", "The magnetic order is undecided, since the lowest states are too close to rank with confidence."]}, "run_times": {"this_property": ["r²SCAN single point with electric field gradients, 2 runs (40 atoms, spin-polarised): 94 s (100 k-points) and 10 min (289 k-points) on 16 vCPUs.", "r²SCAN single point (40 atoms, 625 k-points, spin-polarised): 21 min on 16 vCPUs (Intel Xeon).", "Together these used 8.7 vCPU-hours."]}}